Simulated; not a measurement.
{"material": "LuOs2", "structure_type": "space group P6_3/mmc", "space_group": "P6_3/mmc (194)", "method": "Plane-wave PAW DFT, on a perfect, fully ordered crystal. r²SCAN, PBEsol and RPBE each relaxed it at 0 K within its space group, and searched its primitive cell for a lower electronic or magnetic state. Each keeps its own lattice. The main method is r²SCAN, whose lattice and moments any further method takes, with no such search. Spin–orbit coupling is left out unless it's named. Each film or square line is a flawless single crystal at 295 K, with the bulk's bands, and with walls that are assumed to scatter every electron diffusely. Grain boundaries, liners, surface states and confinement are left out, so the narrowest widths only show that model's limit. It's solved in the relaxation-time approximation, in which each state takes the transport time of the nearest patch of the Fermi surface in the bulk's full Boltzmann solution for scattering by phonons. A mean is over 192 evenly spread orientations, as for long grains in series.", "lab_check": "This model passed its lab check on elemental metals' films. With diffuse faces the main method differed from 16 measured rises in resistivity of thin single-crystal films, of 6 elemental metals and nearly all from one laboratory, by 39% on average (12 too low), where our limit for passing is 50%, and gave about half of the one magnet's. It differed from 12 less certain values by a factor of 1.5 on average. An earlier study of this model missed a stricter limit on more films. Lines are unchecked. No compound has a firm check.", "conventional_cell_by_method": {"r²SCAN": {"a_A": 5.2427, "c_A": 8.7117}, "PBEsol": {"a_A": 5.2248, "c_A": 8.6367}, "RPBE": {"a_A": 5.3098, "c_A": 8.786}}, "primitive_cell_in_r²SCAN": {"vectors_A": [[5.2427, 0.0, 0.0], [-2.6214, 4.5403, 0.0], [0.0, 0.0, 8.7117]], "fractional_sites": [["Lu", 0.3333, 0.6667, 0.0659], ["Lu", 0.6667, 0.3333, 0.5659], ["Lu", 0.6667, 0.3333, 0.9341], ["Lu", 0.3333, 0.6667, 0.4341], ["Os", 0.0, 0.0, 0.0], ["Os", 0.0, 0.0, 0.5], ["Os", 0.8273, 0.6547, 0.25], ["Os", 0.3453, 0.1727, 0.25], ["Os", 0.8273, 0.1727, 0.25], ["Os", 0.1727, 0.3453, 0.75], ["Os", 0.6547, 0.8273, 0.75], ["Os", 0.1727, 0.8273, 0.75]]}, "doubts": ["Some of these results are doubtful; see the notes after them."], "largest_difference_from_a_fuller_solution_on_the_Cartesian_axes_at_5_to_20_nm_percent": {"r²SCAN": 0.5, "PBEsol": 0.4, "RPBE": 0.5, "r²SCAN with spin–orbit coupling": 0.2}, "widths_nm": [2, 3, 4, 5, 7, 10, 15, 20, 30, 50], "mean_resistivity_uohm_cm": {"r²SCAN": {"bulk": 93.6, "film": [129.0, 117.0, 111.0, 107.0, 103.0, 100.0, 97.8, 96.7, 95.7, 94.8], "line": [163.0, 139.0, 127.0, 120.0, 112.0, 106.0, 102.0, 99.8, 97.7, 96.1]}, "PBEsol": {"bulk": 73.8, "film": [107.0, 95.8, 90.1, 86.6, 82.7, 79.9, 77.8, 76.7, 75.7, 75.0], "line": [139.0, 117.0, 106.0, 98.9, 91.4, 85.8, 81.7, 79.6, 77.7, 76.1]}, "RPBE": {"bulk": 92.3, "film": [129.0, 116.0, 110.0, 106.0, 102.0, 98.9, 96.6, 95.5, 94.4, 93.5], "line": [163.0, 139.0, 127.0, 120.0, 111.0, 105.0, 101.0, 98.7, 96.5, 94.8]}, "r²SCAN with spin–orbit coupling": {"bulk": 130.0, "film": [171.0, 157.0, 150.0, 145.0, 141.0, 138.0, 135.0, 134.0, 133.0, 132.0], "line": [210.0, 182.0, 168.0, 160.0, 151.0, 145.0, 140.0, 137.0, 135.0, 133.0]}}, "least_and_most_of_the_orientations_tried_in_r²SCAN_uohm_cm": {"film": {"5 nm": [51.4, 133.0], "10 nm": [49.6, 125.0], "20 nm": [48.8, 120.0]}, "line": {"5 nm": [54.7, 148.0], "10 nm": [51.3, 132.0], "20 nm": [49.6, 124.0]}}, "by_top_face_in_r²SCAN_uohm_cm": {"(0001), with the current along [11-20]": {"film": {"5 nm": 130.0, "10 nm": 123.0, "20 nm": 120.0}, "line": {"5 nm": 146.0, "10 nm": 131.0, "20 nm": 123.0}}, "(0001), with the current at right angles to [11-20]": {"film": {"5 nm": 130.0, "10 nm": 123.0, "20 nm": 120.0}, "line": {"5 nm": 147.0, "10 nm": 131.0, "20 nm": 124.0}}, "(10-10), with the current along [-12-10]": {"film": {"5 nm": 132.0, "10 nm": 124.0, "20 nm": 120.0}, "line": {"5 nm": 146.0, "10 nm": 131.0, "20 nm": 123.0}}, "(10-10), with the current at right angles to [-12-10]": {"film": {"5 nm": 51.4, "10 nm": 49.6, "20 nm": 48.8}, "line": {"5 nm": 54.7, "10 nm": 51.3, "20 nm": 49.6}}, "(11-20), with the current along [0001]": {"film": {"5 nm": 51.5, "10 nm": 49.7, "20 nm": 48.8}, "line": {"5 nm": 54.7, "10 nm": 51.3, "20 nm": 49.6}}, "(11-20), with the current at right angles to [0001]": {"film": {"5 nm": 133.0, "10 nm": 125.0, "20 nm": 120.0}, "line": {"5 nm": 147.0, "10 nm": 131.0, "20 nm": 124.0}}, "(10-11), with the current along [-12-10]": {"film": {"5 nm": 133.0, "10 nm": 124.0, "20 nm": 120.0}, "line": {"5 nm": 147.0, "10 nm": 131.0, "20 nm": 124.0}}, "(10-11), with the current at right angles to [-12-10]": {"film": {"5 nm": 72.5, "10 nm": 67.3, "20 nm": 64.9}, "line": {"5 nm": 78.4, "10 nm": 70.3, "20 nm": 66.3}}}, "mean_resistivity_of_a_10_nm_line": {"range_across_methods_as_percent_of_their_mean": 53.0, "over_copper's_in_the_same_functional": {"r²SCAN": 13.1, "PBEsol": 10.7, "RPBE": 12.1, "r²SCAN with spin–orbit coupling": 17.8}}, "mean_resistivity_of_a_5_nm_line": {"range_across_methods_as_percent_of_their_mean": 49.0, "over_copper's_in_the_same_functional": {"r²SCAN": 8.28, "PBEsol": 6.89, "RPBE": 7.76, "r²SCAN with spin–orbit coupling": 11.0}}, "notes_on_the_results": {"doubts": ["By 295 K its mean free path is as short as 1.2 nm, or a few atomic spacings, where the Boltzmann equation is unreliable."]}, "run_times": ["r²SCAN relaxation of the crystal, with a search for lower electronic states, in the DFT code (12 atoms): 411 s on 32 vCPUs (Intel Xeon).", "PBEsol relaxation of the crystal, with a search for lower electronic states, in the DFT code (12 atoms): 94 s on 32 vCPUs (Intel Xeon).", "RPBE relaxation of the crystal, with a search for lower electronic states, in the DFT code (12 atoms): 67 s on 32 vCPUs (AMD EPYC).", "r²SCAN phonons and phonon-limited resistivity, in the DFT code (12 atoms): 306 s on one H100.", "PBEsol phonons and phonon-limited resistivity, in the DFT code (12 atoms): 323 s on one H100.", "RPBE phonons and phonon-limited resistivity, in the DFT code (12 atoms): 349 s on one H100.", "r²SCAN with spin–orbit coupling phonons and phonon-limited resistivity, in the DFT code (12 atoms): 1,321 s on one H100."]}